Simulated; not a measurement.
{"formula": "ScFe2Pt9", "space_group": "P4/mmm", "property": "Bader charges", "method": {"name": "r²SCAN, with Bader's analysis of the density", "program": "our DFT code", "known_error": "In our tests on over 100 crystals, our DFT code's and VASP's mean charges of an element differed by 0.01 e in the median, and by about 0.3 e at most, in perchlorates, where our DFT code's match a calculation with all the electrons."}, "notes": ["Sites are numbered by element in the order of the structure's list, and are given only where an element's atoms differ by 0.05 e or more.", "A Bader charge is not an oxidation state: in a salt it's usually smaller, and in an alloy it also counts how the atoms share the space.", "Our own script averages the atoms' charges, and gives any maximum of the density on a bond between two like atoms of a non-metal or metalloid to those atoms.", "Electrons between the atoms, as in an electride, count as an atom's unless the density has a maximum there.", "The values leave out spin–orbit coupling.", "The remaining notes are on the crystal's structure and ground state.", "r²SCAN puts the magnetic metals Cr, Fe and Co too low in energy beside many of their compounds, so one that has been made can seem unstable, most of all where that element is among its competing phases.", "A non-collinear magnetic order, of which none was calculated, may be lower.", "r²SCAN can give a metal moments that are too large, or that the real one lacks, and can choose the wrong order."], "values": {"mean_charges_e": {"Sc": 1.72, "Fe": 1.05, "Pt": -0.42}, "charges_of_unlike_sites_e": {"Pt1": -0.58, "Pt2": -0.37, "Pt3": -0.34, "Pt4": -0.46}, "mean_basin_volumes_Å3": {"Sc": 9.0, "Fe": 9.6, "Pt": 16.9}}, "structure": {"cell": {"a": 3.929, "c": 11.688}, "sites": [["Sc", "1a", 0, 0, 0], ["Fe", "2g", 0, 0, 0.3382], ["Pt", "1c", 0.5, 0.5, 0], ["Pt", "2e", 0, 0.5, 0.5], ["Pt", "2h", 0.5, 0.5, 0.3363], ["Pt", "4i", 0, 0.5, 0.1736]], "relaxed_in": "r²SCAN", "starting_structure": "a calculated one from the Alexandria database"}, "ground_state": {"method": "r²SCAN", "program": "our DFT code", "energy_above_hull_meV_per_atom": 3, "magnetic_order": "antiferromagnetic"}, "run_times": {"this_property": ["Our DFT code, r²SCAN single point with Bader charges (24 atoms, 400 k-points, spin-polarised): 2.4 min on 16 vCPUs (AMD EPYC)."]}}